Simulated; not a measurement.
{"formula": "Th2Fe17", "space_group": "R-3m", "property": "electric field gradients and quadrupole couplings", "method": {"name": "r²SCAN", "program": "dft", "known_error": "In our tests on 74 crystals, none a known magnet or with a U, 83 quadrupole couplings lay typically 10% from the measured ones, but small ones can be far off, and in four salts with nearly degenerate d orbitals Fe's Mössbauer splittings were mostly 1.6 to 3 times too large."}, "notes": ["The gradients are for atoms at rest. Vzz is the tensor's principal value of largest size. A coupling is the size of eQVzz/h, for the isotope's tabulated quadrupole moment Q (Stone, IAEA, INDC(NDS)-0833, 2021). A site's number counts its element's sites in the structure's order.", "Spin–orbit coupling is left out, which can move the gradients at and beside Th. In our tests it moved some heavy elements' by next to nothing, and Bi's in Bi₂Se₃ by over half.", "We haven't compared a gradient at Th with measurement, so the known error doesn't cover it.", "The gradients are those of the magnetic state, whose order, uneven filling of the orbitals or slight distortion can give a site a gradient or an asymmetry that the structure's symmetry forbids. Where it makes a site's atoms differ, the largest is given. An NQR line leaves out the hyperfine field of that order, which would split it.", "The remaining notes are on the crystal's structure and ground state.", "r²SCAN puts the magnetic metals Cr, Fe and Co too low in energy beside many of their compounds, so one that has been made can seem unstable, most of all where that element is among its competing phases.", "r²SCAN can give a metal moments that are too large, or that the real one lacks, and can choose the wrong order."], "caution": "Some of these results are doubtful; see the notes after them.", "values": {"sites": {"Th": {"Vzz_1e21_V_per_m2": -9.23, "asymmetry": 0.0, "Vzz_axis": "along c (towards a neighbouring Fe)", "isotope": "229Th", "quadrupole_coupling_size_MHz": 694, "highest_NQR_line_MHz": 208}, "Fe1": {"Vzz_1e21_V_per_m2": -0.49, "asymmetry": 0.0}, "Fe2": {"Vzz_1e21_V_per_m2": 4.34, "asymmetry": 0.76}, "Fe3": {"Vzz_1e21_V_per_m2": -5.51, "asymmetry": 0.85}, "Fe4": {"Vzz_1e21_V_per_m2": -5.97, "asymmetry": 0.27}}}, "structure": {"cell": {"a": 8.563, "c": 12.672}, "sites": [["Th", "6c", 0, 0, 0.3381], ["Fe", "6c", 0, 0, 0.0942], ["Fe", "9d", 0.5, 0, 0.5], ["Fe", "18f", 0.2914, 0, 0], ["Fe", "18h", 0.1652, 0.8348, 0.1736]], "relaxed_in": "r²SCAN", "starting_structure": "a measured one from the Crystallography Open Database"}, "ground_state": {"method": "r²SCAN", "program": "dft", "energy_above_hull_meV_per_atom": 13, "magnetic_order": "ferromagnetic"}, "notes_on_the_results": {"notes": ["At Fe1, Fe2, Fe3 and Fe4, a coarser mesh of k-points may change the gradient by up to a quarter, or by 0.04 × 10²¹ V/m² where it is small.", "Where the asymmetry is near 1, Vzz's sign and axis say little."]}, "run_times": {"this_property": ["r²SCAN single point with electric field gradients, 2 runs (19 atoms, spin-polarised): 51 s (400 k-points) and 1.9 min (864 k-points) on 16 vCPUs (AMD EPYC)."]}}